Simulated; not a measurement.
{"formula": "Y3Ru2Ir", "space_group": "P4/mmm", "property": "Bader charges", "method": {"name": "r²SCAN, with Bader's analysis of the density", "program": "our DFT code", "known_error": "In our tests on over 100 crystals, our DFT code's and VASP's mean charges of an element differed by 0.01 e in the median, and by about 0.3 e at most, in perchlorates, where our DFT code's match a calculation with all the electrons."}, "notes": ["Sites are numbered by element in the order of the structure's list, and are given only where an element's atoms differ by 0.05 e or more.", "A Bader charge is not an oxidation state: in a salt it's usually smaller, and in an alloy it also counts how the atoms share the space.", "Our own script averages the atoms' charges, and gives any maximum of the density on a bond between two like atoms of a non-metal or metalloid to those atoms.", "Electrons between the atoms, as in an electride, count as an atom's unless the density has a maximum there.", "The values leave out spin–orbit coupling."], "values": {"mean_charges_e": {"Y": 1.57, "Ru": -1.5, "Ir": -1.7}, "charges_of_unlike_sites_e": {"Y1": 1.51, "Y2": 1.59}, "mean_basin_volumes_Å3": {"Y": 14.0, "Ru": 24.6, "Ir": 26.3}}, "structure": {"cell": {"a": 3.4, "c": 10.178}, "sites": [["Y", "1a", 0, 0, 0], ["Y", "2g", 0, 0, 0.3309], ["Ru", "2h", 0.5, 0.5, 0.1666], ["Ir", "1d", 0.5, 0.5, 0.5]], "relaxed_in": "r²SCAN", "starting_structure": "a calculated one from the Alexandria database"}, "ground_state": {"method": "r²SCAN", "program": "our DFT code", "energy_above_hull_meV_per_atom": 52, "magnetic_order": "none"}, "run_times": {"this_property": ["Our DFT code, r²SCAN single point with Bader charges (6 atoms, 726 k-points): 13 s on 4 vCPUs (AMD EPYC)."]}}